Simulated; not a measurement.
{"formula": "Ga7AlO12", "space_group": "P-1", "property": "point defect", "of": {"defect": "Si on Ga's site", "site": ["Ga", "2i", 0.0935, 0.0899, 0.7048]}, "method": {"name": "DD-RSH-CAM supercell at one k-point, with the atoms held where r²SCAN left them after a search in PBEsol, and corrected for its size", "program": "VASP 6.6.1, with our DFT code for the band gap and the permittivities, and pydefect 0.10.1 for the correction", "known_error": "Seventeen donors' levels were 0.19 eV from measured ones on average, but the six deeper than 0.1 eV were 0.4 off and the worst 1.7."}, "notes": ["Only the nearest neighbours are listed, so longer bonds may be left out.", "The remaining notes are on the crystal's structure and ground state.", "The gap in r²SCAN is typically 20 to 30% too narrow, by our tests."], "caution": "Some of these results are doubtful; see the notes after them.", "values": {"host_band_gap_eV": 5.95, "stable_charges": [1, 0], "transition_levels": [{"charges": "+1/0", "above_valence_band_eV": 5.92, "below_conduction_band_eV": 0.04, "kind": "shallow donor"}]}, "structure": {"cell": {"a": 7.48, "b": 7.593, "c": 8.363, "alpha": 72.73, "beta": 75.3, "gamma": 67.4}, "sites": [["Ga", "2i", 0.0273, 0.291, 0.2881], ["Ga", "2i", 0.0935, 0.0899, 0.7048], ["Ga", "2i", 0.1635, 0.6586, 0.0444], ["Ga", "2i", 0.2259, 0.4576, 0.4614], ["Ga", "2i", 0.2768, 0.0415, 0.0368], ["Ga", "2i", 0.3427, 0.8434, 0.4545], ["Ga", "2i", 0.4102, 0.4113, 0.7969], ["Al", "2i", 0.4709, 0.21, 0.2102], ["O", "2i", 0.0376, 0.3103, 0.5267], ["O", "2i", 0.0516, 0.276, 0.0557], ["O", "2i", 0.1235, 0.8831, 0.618], ["O", "2i", 0.1249, 0.8677, 0.1315], ["O", "2i", 0.197, 0.4721, 0.6954], ["O", "2i", 0.2207, 0.4358, 0.2195], ["O", "2i", 0.2924, 0.0622, 0.2753], ["O", "2i", 0.3099, 0.0189, 0.8047], ["O", "2i", 0.3752, 0.6338, 0.3697], ["O", "2i", 0.3802, 0.6229, 0.878], ["O", "2i", 0.4496, 0.2231, 0.4359], ["O", "2i", 0.4619, 0.1936, 0.9779]], "relaxed_in": "r²SCAN", "starting_structure": "an ordered model of a disordered alloy, made by putting other elements into a structure from the Materials Project or the Crystallography Open Database and relaxing it with the learned potential PET-OMat"}, "ground_state": {"method": "r²SCAN", "program": "our DFT code", "energy_above_hull_meV_per_atom": 2, "magnetic_order": "none"}, "notes_on_the_results": {"notes": ["Charges from +1 to −1 were calculated, in a supercell of 120 atoms whose images lie 9.7 Å apart. There, at one mean-value k-point, away from Γ, VASP relaxed ten defect structures with PBEsol, and then, with r²SCAN, the best at each charge that the defect held. A relaxation stops, often at its first step in the second functional, once it is predicted to gain under 4 meV more in the first or 8 meV in the second, and that gain is counted. One that runs out of steps may have up to 50 meV left. The size correction (after Kumagai and Oba) uses a static permittivity of 9.6 to 12.1 by axis. Of three sites it is on the one that is lowest at a charge of +1, by 0.01 and 0.66 eV in PBEsol. Its other charges were started only there, and on another site its levels may differ. Of the seven sites that Ga has, only three were calculated.", "VASP then ran DD-RSH-CAM on two of the defect's structures and on the perfect cell, with the atoms held. Those are the states that were stable in r²SCAN or might become so, and the hybrid hasn't tested any other charge. The valence-band top is the perfect cell's highest level, moved by r²SCAN's step from its k-point to the true top, and the gap of 6.0 eV is DD-RSH-CAM's by our DFT code. DD-RSH-CAM's share of exact exchange falls from 100% at short range to 27% at long range, which is the inverse of the crystal's electronic permittivity, and is half way between at 0.3 Å.", "As the Fermi level rises through the gap, the defect's charge goes from +1 to 0. (+1/0) is shallow: no deeper state of its electron was found, and a hydrogen-like model with a calculated band mass of 0.28 free-electron masses binds it by roughly 0.035 eV. No negative state was found to be stable in the gap.", "Counting from the valence-band top, the study from r²SCAN's energies, in HSE06's gap of 4.4 eV, has (+1/0) shallow, about 0.035 eV from the conduction-band bottom by a hydrogen-like model.", "At a charge of +1, it has 4 O at 1.65 Å, where Ga had 4 O at 1.83 to 1.87 Å.", "In DD-RSH-CAM some of the charge is in a band at a charge of 0, so that state is left out.", "At a charge of −1 the extra electrons spread widely from each of the search's usual starting structures that settled in PBEsol, whose conduction band lies too low. So four distorted starting structures were relaxed again at a k-point where that band lies 1.10 eV higher. None gave a settled structure with those electrons localised in the gap. A DX centre isn't ruled out.", "These further numbers aren't settled. A state at a charge of 0 isn't counted, since some of the charge is in a band. If it is counted, then by DD-RSH-CAM's own states, at +1 and 0, (+1/0) lies 0.11 eV inside the conduction band. The energy of so spread an electron depends on the cell. At its one k-point, the perfect crystal's lowest empty level lies 0.70 eV above the conduction-band bottom, and the electron gains up to 0.45 eV by exchange with itself.", "A shallow level's depth isn't the hybrid's own, since the model takes its mass and permittivity from the study in r²SCAN. In our tests on nine oxides of Zn, Cd or main-group metals, DD-RSH-CAM's gap was always wider than the measured one, by 0.7 eV on average. So this gap may be too wide, and levels may lie nearer one edge or both than is given."]}, "run_times": {"this_property": ["Our DFT code, r²SCAN DFPT permittivity and Born charges with their ground state (40 atoms, 3×3×3 k-mesh, further k-points of its own for the field's response): 1.9 min on 16 vCPUs (AMD EPYC).", "Our DFT code, RPA@r²SCAN dielectric matrix at one q-point with its ground state (40 atoms, 2 k-points, 1,725 empty bands, 150 eV screening cutoff): 46 s on 16 vCPUs (AMD EPYC).", "Our DFT code, DD-RSH-CAM single point (40 atoms, 18 k-points): 4.1 min on 16 vCPUs (AMD EPYC).", "Our DFT code, DD-RSH-CAM's screened stand-in single point with band energies (40 atoms, 18 k-points, bands at 1 k-point): 4.5 min on 16 vCPUs (AMD EPYC).", "Our DFT code, r²SCAN single point (40 atoms, 3×3×3 k-mesh): 16 s on 4 vCPUs (AMD EPYC 9R45).", "Our DFT code, HSE06 single point with band energies (40 atoms, 18 k-points, bands at 1 k-point): 4.1 min on 16 vCPUs (AMD EPYC).", "Our DFT code, r²SCAN single point with band energies (40 atoms, 48 k-points, bands at 4 k-points): 19 s on 16 vCPUs (AMD EPYC).", "Our DFT code, r²SCAN DFPT Γ-point phonons, permittivity and Born charges with their ground state (40 atoms, 3×3×3 k-mesh, further k-points of its own for the field's response): 4.3 min on 16 vCPUs (AMD EPYC).", "pydefect, finite-size charge corrections, 10 runs: 1 to 2 s each on 4 vCPUs, summing to 19 s.", "Its runs, timed or not, include those on the perfect crystal, and the semilocal search for the defect's structures."]}}